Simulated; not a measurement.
{"formula": "YNiCuGa2", "space_group": "I-4m2", "property": "orbital make-up of the electronic states", "method": {"name": "r²SCAN, with Löwdin's projections of the states", "program": "our DFT code", "known_error": "In our tests on 61 crystals, our DFT code and VASP agreed within 0.05 eV on a centre and 1 point on a share nine times in ten, but another choice of orbitals often changes a share by 10 to 60% of itself, and typically moves a centre by 0.1 eV, or by 0.3 for an early metal's d and 0.7 for a metal's p."}, "notes": ["Our DFT code projects the states on free atoms' orbitals, made orthogonal by Löwdin's method, and our own script averages over energy, so counts and shares are approximate.", "A shell's centre is the mean energy of the middle 80% of its filled states, over all its element's atoms, and its marks are the means around their 10% and 90% points. Its count includes its share of the bonds, so a formally empty shell has one too.", "Energies are from the Fermi level, and states are counted down to −12 eV, or −17 for Y 4d, Ga 4s and Ga 4p. A shell may have gaps between its marks, so its centre is a mean and needn't be a level. Weight in a distant band can pull a mark far out, and the centre too.", "Densities of states are of both spins, and are converged to about 5%, except beside narrow peaks and in dips. Those at the Fermi level are averaged over about 0.1 eV, so beside a steep edge they take in its tail.", "The rest of the states lies in shells that aren't named, such as most elements' outer s, or in no orbital, as between the atoms. Most metals' empty p shells aren't projected on, so their neighbours' counts and shares take in part of that weight.", "The d shell of Y is wide enough to take in part of the neighbours' states, so its weight in the filled states and at the Fermi level can be too high."], "values": {"filled_shells": {"Y 4d": {"electrons_per_atom": 2.0, "centre_eV": -2.38, "lower_mark_eV": -7.0, "upper_mark_eV": -0.2}, "Ni 3d": {"electrons_per_atom": 8.9, "centre_eV": -1.76, "lower_mark_eV": -2.8, "upper_mark_eV": -0.7}, "Cu 3d": {"electrons_per_atom": 9.7, "centre_eV": -3.45, "lower_mark_eV": -4.2, "upper_mark_eV": -2.4}, "Ga 4s": {"electrons_per_atom": 1.2, "centre_eV": -6.91, "lower_mark_eV": -8.9, "upper_mark_eV": -2.5}, "Ga 4p": {"electrons_per_atom": 2.6, "centre_eV": -2.8, "lower_mark_eV": -6.3, "upper_mark_eV": -0.5}}, "states_at_the_fermi_level_per_eV_per_atom": 0.6, "mean_states_per_eV_per_atom_in_ranges_from_the_fermi_level": {"−1.5 to 0 eV": 0.76, "−0.3 to 0 eV": 0.63, "0 to 0.3 eV": 0.59, "0 to 1.5 eV": 0.4}, "shares_at_the_fermi_level_percent": {"Y 4d": 30, "Ga 4p": 30, "Ni 3d": 25, "Cu 3d": 5, "Ga 4s": 3, "the rest": 6}, "states_at_the_fermi_level_per_eV_per_atom_of_its_element": {"Y 4d": 0.91, "Ni 3d": 0.76, "Cu 3d": 0.15, "Ga 4s": 0.048, "Ga 4p": 0.45}}, "structure": {"cell": {"a": 4.104, "c": 9.819}, "sites": [["Y", "2a", 0, 0, 0], ["Ni", "2c", 0, 0.5, 0.25], ["Cu", "2d", 0, 0.5, 0.75], ["Ga", "4e", 0, 0, 0.3721]], "relaxed_in": "r²SCAN", "starting_structure": "a calculated one from the Alexandria database"}, "ground_state": {"method": "r²SCAN", "program": "our DFT code", "energy_above_hull_meV_per_atom": 51, "magnetic_order": "none"}, "notes_on_the_results": {"notes": ["Within 1.5 eV of the Fermi level the density of states, per eV and atom and averaged over about 0.1 eV, is highest (1.74) at the lower end of that range. Within 1.5 eV of the Fermi level it is lowest (0.29) at the upper end of that range."]}, "run_times": {"this_property": ["Our DFT code, r²SCAN single point with density of states (5 atoms, 9×9×9 k-mesh, 17×17×17 k-mesh for the density of states): 60 s on 4 vCPUs (AMD EPYC)."]}}